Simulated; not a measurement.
{"formula": "TaSi2", "space_group": "P6_422", "property": "relaxed structure and ground state", "method": {"name": "PBEsol", "program": "dft", "in_general": "The crystal is relaxed with density functional theory in a plane-wave PAW code, using PBEsol, a GGA functional, with spin. DFT starts from a learned potential's guess (PET-MAD or PET-OMat) where that lies near the starting structure, and from the starting structure too where the guess goes far. A few collinear magnetic orders are tried wherever a moment survives, and the relaxation keeps the starting symmetry unless such an order lowers it. All this is at 0 K, for perfectly ordered crystals, without zero-point energy, spin–orbit coupling, a Hubbard U or long-range dispersion forces."}, "values": {"volume_Å3_per_atom": 14.3, "density_g_per_cm3": 9.18, "formation_energy_eV_per_atom": -0.583, "band_gap_eV": 0.0, "magnetic_order": "none"}, "structure": {"cell": {"a": 4.761, "c": 6.557}, "sites": [["Ta", "3c", 0.5, 0, 0], ["Si", "6i", 0.1593, 0.3186, 0]], "relaxed_in": "PBEsol", "starting_structure": "a measured one from the Crystallography Open Database", "before_relaxation": {"space_group": "P6_422", "cell": {"a": 4.784, "c": 6.57}, "sites": [["Ta", "3c", 0.5, 0, 0], ["Si", "6i", 0.159, 0.318, 0]]}}, "measured": ["Measured at an unlisted temperature: a = 4.784 Å and c = 6.570 Å (Materials Research Society Symposia Proceedings 646 N4.3.1, 2001; COD 1532207). The relaxed volume is 1.2% smaller. In the measured cell, the relaxed fractional coordinates put every atom within 0.01 Å of its measured place."], "notes_on_the_results": {"notes": ["Relaxed TaSi₂: space group P6_422, 9 atoms in the primitive cell, 14.30 Å³ per atom, 9.18 g/cm³", "Neighbours: Ta has 10 Si (4 at 2.60, 4 at 2.72 and 2 at 2.81 Å) and 4 Ta at 3.23 Å. Si has 5 Si (2 at 2.55, 1 at 2.63 and 2 at 2.81 Å) and 5 Ta (2 at 2.60, 2 at 2.72 and 1 at 2.81 Å).", "Formation energy: −0.583 eV per atom, from bcc Ta (space group Im-3m) and Si (space group Fd-3m).", "Magnetism: no moments. No lower state came from starting with parallel spins.", "Band gap (PBEsol): none, so it is a metal. The density of states at the Fermi level, averaged over about 0.1 eV, is 0.36 per eV per atom."]}, "run_times": {"this_calculation": ["PBEsol single point, 5 runs (9 atoms): from 5 s (100 k-points, spin-polarised) to 8 s (968 k-points) on 4 vCPUs (AMD EPYC), summing to 30 s.", "PBEsol relaxation (9 atoms, 384 k-points, 5 steps): 8 s on 4 vCPUs (AMD EPYC).", "PBEsol single point with band energies (9 atoms, 384 k-points, bands at 152 k-points): 12 s on 4 vCPUs (AMD EPYC).", "Together these used 3.3 vCPU-minutes."]}}